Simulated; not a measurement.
{"formula": "Sc4V2O9", "space_group": "P-3c1", "property": "electric field gradients and quadrupole couplings", "method": {"name": "r²SCAN+U (U = 1 eV on V)", "program": "dft", "known_error": "In our tests on 74 crystals, none a known magnet or with a U, 83 quadrupole couplings lay typically 10% from the measured ones, but small ones can be far off, and in four salts with nearly degenerate d orbitals Fe's Mössbauer splittings were mostly 1.6 to 3 times too large."}, "notes": ["The gradients are for atoms at rest. Vzz is the tensor's principal value of largest size. A coupling is the size of eQVzz/h, for the isotope's tabulated quadrupole moment Q (Stone, IAEA, INDC(NDS)-0833, 2021). A site's number counts its element's sites in the structure's order.", "The gradients are those of the magnetic state, whose order, uneven filling of the orbitals or slight distortion can give a site a gradient or an asymmetry that the structure's symmetry forbids. Where it makes a site's atoms differ, the largest is given. An NQR line leaves out the hyperfine field of that order, which would split it.", "The remaining notes are on the crystal's structure and ground state.", "In our tests on oxides, the gap in r²SCAN with a U missed measured ones by 0.5 eV on average, and was about as often too wide as too narrow.", "r²SCAN+U can choose the wrong magnetic order, or give one to a crystal that really has none."], "caution": "The crystal's structure or ground state is in some doubt; see the notes after the results.", "values": {"sites": {"Sc1": {"Vzz_1e21_V_per_m2": 2.27, "asymmetry": 0.01, "isotope": "45Sc", "quadrupole_coupling_size_MHz": 12.1, "highest_NQR_line_MHz": 2.58}, "Sc2": {"Vzz_1e21_V_per_m2": 1.48, "asymmetry": 0.01, "isotope": "45Sc", "quadrupole_coupling_size_MHz": 7.85, "highest_NQR_line_MHz": 1.68}, "V": {"Vzz_1e21_V_per_m2": 8.28, "asymmetry": 0.02, "Vzz_axis": "along c", "isotope": "51V", "quadrupole_coupling_size_MHz": 10.4, "highest_NQR_line_MHz": 2.23}, "O1": {"Vzz_1e21_V_per_m2": -3.39, "asymmetry": 0.08, "isotope": "17O", "quadrupole_coupling_size_MHz": 2.1, "highest_NQR_line_MHz": 0.629}, "O2": {"Vzz_1e21_V_per_m2": 2.89, "asymmetry": 0.52, "isotope": "17O", "quadrupole_coupling_size_MHz": 1.79, "highest_NQR_line_MHz": 0.512}}}, "structure": {"cell": {"a": 5.242, "c": 14.108}, "sites": [["Sc", "4d", "1/3", "2/3", 0.0251], ["Sc", "4d", "1/3", "2/3", 0.3132], ["V", "4c", 0, 0, 0.1484], ["O", "6f", 0.2909, 0, 0.25], ["O", "12g", 0.0343, 0.3567, 0.9158]], "relaxed_in": "r²SCAN+U (U = 1 eV on V)", "starting_structure": "a calculated one from the Alexandria database"}, "ground_state": {"method": "r²SCAN+U", "program": "dft", "energy_above_hull_meV_per_atom": 48, "magnetic_order": "antiferromagnetic"}, "notes_on_the_results": {"notes": ["Among the atoms of V, Vzz lies along 2 different directions.", "By Löwdin's projections, V's d orbitals hold 3.25 electrons, and dxy + dx²−y² − (dxz + dyz)/2 − dz² is +0.50, with z along the axis of Vzz. These counts move charge from anions to cations, so they compare only between sites with like neighbours, and to about 0.03 electron. A positive imbalance makes Vzz more positive, but uneven p orbitals, which aren't counted, often outweigh it.", "The remaining notes are on the crystal's structure and ground state.", "The electrons with a U may settle in several states, and this is the lowest that a search found in this cell."]}, "run_times": {"this_property": ["r²SCAN+U single point with electric field gradients (60 atoms, 72 k-points, spin-polarised): 1.7 min on 16 vCPUs (AMD EPYC).", "r²SCAN+U single point (60 atoms, 72 k-points, spin-polarised): 97 s on 16 vCPUs (AMD EPYC).", "Together these used 53 vCPU-minutes."]}}